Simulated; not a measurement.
{"formula": "ScRhTe", "space_group": "F-43m", "property": "infrared spectrum", "method": {"name": "r²SCAN, from the harmonic vibrations at Γ and the Born charges", "program": "our DFT code", "known_error": "In our tests of r²SCAN on 200 measured infrared and Raman lines of 41 crystals, half of the frequencies were within 1.6% and nine in ten within 7%, soft ones worst, but no intensity was compared with a measurement."}, "notes": ["By symmetry, the optical modes are 2T2, seen in both Raman and infrared spectra.", "Only a few kinds of bond are examined in naming a mode's motion, so it may also stretch others.", "The lines are at their harmonic, transverse frequencies. Stability away from Γ wasn't calculated. Intensities are areas, averaged over directions and for a mole of the formula as it's written. A relative one has the largest as 100. Only the main shares of the kinetic energy are given.", "The values leave out spin–orbit coupling."], "caution": "The crystal's structure or ground state is in some doubt; see the notes after the results.", "structure": {"cell": {"a": 6.276}, "sites": [["Sc", "4a", 0, 0, 0], ["Rh", "4c", 0.25, 0.25, 0.25], ["Te", "4b", 0.5, 0.5, 0.5]], "relaxed_in": "r²SCAN", "starting_structure": "a calculated one from the Materials Project"}, "values": {"infrared_active_lines": 2, "strongest_line_cm-1": 224, "its_intensity_km_per_mol": 576, "total_intensity_km_per_mol": 790, "highest_polar_longitudinal_frequency_cm-1": 249, "lines": [{"frequency_cm-1": 169, "symmetry": "T2", "relative_intensity": 37, "raman_active": true, "kinetic_energy": "Rh 52%, Te 48%", "motion": "stretches Rh–Te"}, {"frequency_cm-1": 224, "symmetry": "T2", "relative_intensity": 100, "raman_active": true, "kinetic_energy": "Sc 83%"}]}, "ground_state": {"method": "r²SCAN", "program": "our DFT code", "energy_above_hull_meV_per_atom": 0, "magnetic_order": "none"}, "repeats": [{"of": "the infrared spectrum", "report": ["The force constants were calculated again, by displacements in VASP with r²SCAN, on the first calculation's structure, with no atom relaxed again. The highest mode lies at 224 cm⁻¹. The line at 224 cm⁻¹ moves to 224. The strengths weren't repeated, so the choice of the strongest line is the first calculation's. In r²SCAN the least direct gap is only 0.84 eV, and under 1 eV VASP's response needs more k-points than we give it time for.", "A value that rests on strengths which weren't repeated (here the strength of the strongest infrared line; the strength per volume of all the infrared lines; the share of the strongest infrared line in the strength of all) isn't checked by this."], "run_times": {"this_calculation": ["Our DFT code, r²SCAN DFPT Γ-point phonons with their ground state (3 atoms, 7×7×7 k-mesh): 12 s on 4 vCPUs (AMD EPYC)."]}}], "notes_on_the_results": {"notes": ["The Born charges, as means over directions and each element's atoms, are 2.57 for Sc, −3.47 for Rh and 0.90 for Te. A flat surface's strongest phonon polariton, at which the permittivity is −1, lies at 247 cm⁻¹.", "The remaining notes are on the crystal's structure and ground state.", "Without spin–orbit coupling, a narrow gap in r²SCAN of a compound of Sb, Te, Hg or Tl can be too wide as well as too narrow."]}, "run_times": {"this_property": ["Our DFT code, r²SCAN DFPT Γ-point phonons, permittivity and Born charges with their ground state (3 atoms, 7×7×7 k-mesh, further k-points of its own for the field's response): 24 s on 4 vCPUs (AMD EPYC)."]}}